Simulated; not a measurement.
{"formula": "SrLa3NiCoO8", "space_group": "Pm", "property": "altermagnetism and spin splitting", "method": {"name": "r²SCAN+U (U = 2.4 eV on Ni and 2.3 eV on Co)", "program": "dft", "known_error": "Its classing of a given order agreed with a second analysis for all 137 antiferromagnets in our tests, so it is as sure as the calculated order and structure."}, "notes": ["The remaining notes are on the crystal's structure and ground state.", "In our tests on oxides, the gap in r²SCAN with a U missed measured ones by 0.5 eV on average, and was about as often too wide as too narrow.", "r²SCAN+U can choose the wrong magnetic order, or give one to a crystal that really has none.", "With a U, an order of the d orbitals can distort a crystal far more than it really does."], "structure": {"cell": {"a": 5.394, "b": 5.398, "c": 6.941, "beta": 112.86}, "sites": [["Sr", "1a", 0, 0, 0], ["La", "1a", 0.2801, 0, 0.5612], ["La", "1b", 0.5093, 0.5, 0.0075], ["La", "1b", 0.7798, 0.5, 0.5658], ["Ni", "1a", 0.6381, 0, 0.2787], ["Co", "1b", 0.1374, 0.5, 0.2766], ["O", "1a", 0.4677, 0, 0.9359], ["O", "1a", 0.8035, 0, 0.6129], ["O", "1b", 0.3229, 0.5, 0.6452], ["O", "1b", 0.9531, 0.5, 0.9286], ["O", "2c", 0.3893, 0.2593, 0.2878], ["O", "2c", 0.8997, 0.2577, 0.2916]], "relaxed_in": "r²SCAN+U (U = 2.4 eV on Ni and 2.3 eV on Co)", "starting_structure": "a calculated one from the Materials Project"}, "values": {"is_altermagnet": false, "largest_spin_moment_within_a_sphere_μB": 1.92}, "ground_state": {"method": "r²SCAN+U", "program": "dft", "energy_above_hull_meV_per_atom": 0, "magnetic_order": "antiferromagnetic"}, "notes_on_the_results": {"notes": ["In the calculated order, spins are parallel out to 5.40 Å, and opposed in all of the Co–Ni pairs at 6.93 Å and in all of the Co–Co pairs at 6.94 Å. The real crystal's pattern can be another.", "It isn't an altermagnet, since a translation takes one spin's atoms to the other's, which makes the two spins' bands the same at every k-point. None of the orders that were searched is one.", "The remaining notes are on the crystal's structure and ground state.", "The crystal's relaxation began in space group Amm2 with 14 atoms in the primitive cell, and didn't keep that symmetry."]}}